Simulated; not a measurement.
{"formula": "Sr3NiInO6", "space_group": "C2/c", "property": "surface energy and band edges", "of": {"face": "(1 1 0)", "terminations": ["Sr, with O at 0.24 Å beneath it as cut", "O, with SrIn at 0.17 Å beneath it as cut"]}, "method": {"name": "r²SCAN+U (U = 2.4 eV on Ni) on a slab", "program": "dft"}, "notes": ["The cut breaks 22.1 Sr–O (2.54 to 2.70 Å), 4.4 In–O (2.15 to 2.27 Å) and 2.2 Ni–O (1.96 Å) bonds per nm², for the two new faces together.", "The slab's two sides differ, so its energy and stress are their means, and any pair of numbers is in the order of the terminations.", "With a U, the d or f electrons at a face may have several states, and no other was sought.", "The slab is bare and stoichiometric. A learned potential (PET-OMat) chose its cut.", "The remaining notes are on the crystal's structure and ground state.", "In our tests on oxides, the gap in r²SCAN with a U missed measured ones by 0.5 eV on average, and was about as often too wide as too narrow.", "r²SCAN+U can choose the wrong magnetic order, or give one to a crystal that really has none.", "With a U, an order of the d orbitals can distort a crystal far more than it really does."], "caution": "Some of these results are doubtful; see the notes after them.", "structure": {"cell": {"a": 9.063, "b": 9.616, "c": 6.85, "beta": 92.45}, "sites": [["Sr", "4e", 0, 0.1192, 0.25], ["Sr", "8f", 0.1864, 0.4333, 0.3794], ["Ni", "4c", 0.25, 0.25, 0], ["In", "4e", 0, 0.7446, 0.25], ["O", "8f", 0.0696, 0.3469, 0.0452], ["O", "8f", 0.1258, 0.0929, 0.9135], ["O", "8f", 0.2221, 0.3214, 0.7048]], "relaxed_in": "r²SCAN+U (U = 2.4 eV on Ni)", "starting_structure": "a calculated one from the Materials Project", "slab": {"atoms": 264, "thickness_A": 19.8, "surface_cell": {"a": 6.85, "b": 26.43, "gamma": 91.7}}}, "values": {"mean_surface_energy_J_per_m2": null, "ionisation_energy_eV": null, "electron_affinity_eV": null}, "ground_state": {"method": "r²SCAN+U", "program": "dft", "energy_above_hull_meV_per_atom": 0, "magnetic_order": "ferromagnetic", "kind_of_order_is_decided_in_this_method": false}, "notes_on_the_results": {"notes": ["As cut, the slab has an electric field inside, from a polar cut or from charge that passes between its sides, and it wasn't relaxed. Another termination of this face needn't have one. Such a field tilts a slab's levels, and makes its energy depend on its thickness. So its figures are unreliable, and none is given as a value.", "The remaining notes are on the crystal's structure and ground state.", "The crystal's relaxation began in space group R-3c with 22 atoms in the primitive cell, and didn't keep that symmetry.", "The magnetic order is undecided, since the lowest states are too close to rank with confidence.", "The gap depends on the order: in r²SCAN+U and on the same k-points, another state, with opposed spins and no net moment, has a gap that is 0.09 eV wider."], "on_the_method": {"known_error": "None applies, since it gives no value."}}, "run_times": {"this_property": ["The learned potential PET-OMat, first guess at the structure, which DFT may not use (88 atoms): 11 s on 4 vCPUs (AMD EPYC).", "The learned potential PET-OMat, screening and relaxations of candidate slabs, 6 runs: from 8 s (at most 96 atoms) to 8.4 min (at most 200 atoms, 5 faces) on 16 vCPUs, summing to 16 min.", "r²SCAN+U relaxation in a fixed cell, 5 runs (spin-polarised): from 8.2 min (88 atoms, 12 k-points, cell with vacuum, 6 steps) to 22 min (176 atoms, 4 k-points, cell with vacuum, 10 steps) on 16 vCPUs, summing to 60 min.", "r²SCAN+U relaxation in a fixed cell, 3 runs (spin-polarised, cell with vacuum, 6 steps): from 11 min (176 atoms, 12 k-points) to 20 min (264 atoms, 6 k-points) on 32 vCPUs (AMD EPYC), summing to 45 min.", "r²SCAN+U single point, 10 runs (spin-polarised): from 1.8 min (88 atoms, 6 k-points, cell with vacuum) to 20 min (176 atoms, 20 k-points, cell with vacuum) on 16 vCPUs (AMD EPYC), summing to 83 min.", "r²SCAN+U single point, 7 runs (264 atoms, spin-polarised, cell with vacuum): from 19 min (8 k-points) to 98 min (24 k-points) on 32 vCPUs, summing to 6.3 h.", "r²SCAN+U single point with band energies, 2 runs (spin-polarised): 15 s (22 atoms, 75 k-points, bands at 1 k-point) and 30 min (176 atoms, 20 k-points, bands at 17 k-points, cell with vacuum) on 16 vCPUs (AMD EPYC).", "r²SCAN+U single point with band energies (22 atoms, 30 k-points, bands at 1 k-point, spin-polarised): 28 s on 4 vCPUs (AMD EPYC).", "r²SCAN+U single point with band energies (264 atoms, 8 k-points, bands at 10 k-points, spin-polarised, cell with vacuum): 25 min on 32 vCPUs (AMD EPYC).", "HSE06 single point with band energies (22 atoms, 30 k-points, bands at 2 k-points, spin-polarised): 64 s on 16 vCPUs (AMD EPYC).", "HSE06 single point, unfinished (88 atoms, 6 k-points, spin-polarised, cell with vacuum): 20 h on 32 vCPUs (AMD EPYC).", "Together these used 930 vCPU-hours.", "These runs were for 6 cuts of its faces together."]}}